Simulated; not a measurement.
{"formula": "La4Bi2S9", "space_group": "Pnma", "property": "a calculation that gave no result", "of": {"calculation": "the study of a defect", "settings": {"put": "Mn", "on": "La", "light": true}}, "method": {"name": "the study of a defect, for the crystal as relaxed in r²SCAN+rVV10", "program": "VASP 6.6.1"}, "caution": "The crystal's structure or ground state is in some doubt; see the notes after the results.", "structure": {"cell": {"a": 28.467, "b": 4.025, "c": 12.907}, "sites": [["La", "4c", 0.0509, 0.25, 0.2444], ["La", "4c", 0.1866, 0.25, 0.1124], ["La", "4c", 0.3075, 0.25, 0.9319], ["La", "4c", 0.3206, 0.25, 0.2674], ["Bi", "4c", 0.0606, 0.25, 0.5742], ["Bi", "4c", 0.4344, 0.25, 0.4445], ["S", "4c", 0.1341, 0.25, 0.9013], ["S", "4c", 0.1453, 0.25, 0.322], ["S", "4c", 0.1574, 0.25, 0.598], ["S", "4c", 0.2558, 0.25, 0.7358], ["S", "4c", 0.2687, 0.25, 0.469], ["S", "4c", 0.3881, 0.25, 0.6286], ["S", "4c", 0.4396, 0.25, 0.2115], ["S", "4c", 0.4602, 0.25, 0.9049], ["S", "4c", 0.4987, 0.25, 0.6119]], "relaxed_in": "r²SCAN+rVV10", "starting_structure": "a calculated one from the Materials Project"}, "ground_state": {"method": "r²SCAN+rVV10", "program": "our DFT code", "energy_above_hull_meV_per_atom": 13, "magnetic_order": "none"}, "notes_on_the_results": {"notes": ["It was stopped before it finished.", "The remaining notes are on the crystal's structure and ground state.", "Spin–orbit coupling narrows the gap in r²SCAN+rVV10 little, if at all. In our tests on such compounds of Pb, Bi or Po, that gap was typically 20 to 30% narrower than HSE06's, which may itself be too wide."]}, "run_times": {"this_calculation": ["Our DFT code, r²SCAN single point, 2 runs (60 atoms): 23 s (10 k-points) and 47 s (28 k-points) on 16 vCPUs (AMD EPYC).", "Our DFT code, r²SCAN single point with band energies, 2 runs (60 atoms, 10 k-points): 35 s (bands at 9 k-points) and 99 s (bands at 40 k-points) on 16 vCPUs (AMD EPYC).", "Our DFT code, r²SCAN DFPT Γ-point phonons, permittivity and Born charges with their ground state (60 atoms, 16 k-points, further k-points of its own for the field's response): 15 min on 16 vCPUs (AMD EPYC).", "Our DFT code, HSE06 single point (60 atoms, 6 k-points): 12 min on 32 vCPUs (AMD EPYC).", "Our DFT code, r²SCAN single point with band energies (60 atoms, 21 k-points, bands at 4 k-points): 21 s on 16 vCPUs (AMD EPYC).", "pydefect, finite-size charge corrections, 16 runs: 2 to 5 s each on 4 vCPUs, summing to 53 s."]}}